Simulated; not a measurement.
{"formula": "Ta6CoRh5", "space_group": "Immm", "property": "magnetic moments under pressure", "method": {"name": "r²SCAN, from cells of slightly less and more volume with the shape and atoms relaxed, at 0 K", "program": "dft", "known_error": "In our tests of r²SCAN on three strongly magnetic metals, the net moment's fall with pressure was within 12% of the measured one in two of them, but three times too small in YFe₂, and in 29 crystals whose d ln m/d ln V was 1 or more, another meta-GGA found no magnetic order in half, and typically differed by a factor of two in the rest."}, "notes": ["The values leave out spin–orbit coupling.", "The remaining notes are on the crystal's structure and ground state.", "r²SCAN puts the magnetic metals Cr, Fe and Co too low in energy beside many of their compounds, so one that has been made can seem unstable, most of all where that element is among its competing phases.", "r²SCAN can give a metal moments that are too large, or that the real one lacks, and can choose the wrong order."], "caution": "Some of these results are doubtful; see the notes after them.", "structure": {"cell": {"a": 4.032, "b": 7.573, "c": 12.101}, "sites": [["Ta", "4g", 0, 0.2422, 0], ["Ta", "8l", 0, 0.2541, 0.3347], ["Co", "2b", 0, 0.5, 0.5], ["Rh", "2c", 0.5, 0.5, 0], ["Rh", "4i", 0, 0, 0.167], ["Rh", "4j", 0.5, 0, 0.3344]], "relaxed_in": "r²SCAN", "starting_structure": "a calculated one from the Alexandria database"}, "values": {"log_moment_slope_with_log_volume": 3.85, "hydrostatic_bulk_modulus_GPa": 242}, "ground_state": {"method": "r²SCAN", "program": "dft", "energy_above_hull_meV_per_atom": 58, "magnetic_order": "ferromagnetic", "kind_of_order_is_decided_in_this_method": false}, "notes_on_the_results": {"notes": ["With 2% less and more volume (steps of 0.02 in ln V), and the shape and atoms relaxed, in the same magnetic order, the pressure changes by +5.06 and −4.64 GPa, which is a bulk modulus of 242 GPa. Each 1% of volume changes a by 0.36%, b by 0.25% and c by 0.38%.", "The integral of the spin density's size, which is 0.19 μB per atom, changes by −7.87% when squeezed and by +7.54% when stretched, so d ln m/d ln V is 3.85. The net moment changes by −0.022 and +0.019 μB per formula unit.", "Its elastic constants didn't settle whether the structure is mechanically stable, and these results are for it with its symmetry kept.", "The remaining notes are on the crystal's structure and ground state.", "The magnetic order is undecided, since the lowest states are too close to rank with confidence."]}, "run_times": {"this_property": ["r²SCAN relaxation in a fixed cell, 8 runs (12 atoms, 540 k-points, spin-polarised): from 28 s (1 step) to 91 s (4 steps) on 16 vCPUs (Intel Xeon), summing to 8.1 min."]}}